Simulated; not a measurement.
{"formula": "Ca2MgPt4Sn3", "space_group": "P-4m2", "property": "electric field gradients and quadrupole couplings", "method": {"name": "r²SCAN", "program": "dft", "known_error": "These runs use's own PAW data, which differ from the ground state's."}, "notes": ["The gradients are for atoms at rest. Vzz is the tensor's principal value of largest size. A coupling is the size of eQVzz/h, for the isotope's tabulated quadrupole moment Q (Stone, IAEA, INDC(NDS)-0833, 2021). A site's number counts its element's sites in the structure's order.", "Spin–orbit coupling is left out, which can move the gradients at and beside Pt and Sn. In our tests it moved some heavy elements' by next to nothing, and Bi's in Bi₂Se₃ by over half."], "caution": "Some of these results are doubtful; see the notes after them.", "values": {"sites": {"Ca": {"Vzz_1e21_V_per_m2": 0.89, "asymmetry": 0.02, "isotope": "43Ca", "quadrupole_coupling_size_MHz": 0.881, "highest_NQR_line_MHz": 0.189}, "Mg": {"Vzz_1e21_V_per_m2": 0.36, "asymmetry": 0.0, "isotope": "25Mg", "quadrupole_coupling_size_MHz": 1.75, "highest_NQR_line_MHz": 0.524}, "Pt1": {"Vzz_1e21_V_per_m2": 3.98, "asymmetry": 0.0, "Vzz_axis": "along c"}, "Pt2": {"Vzz_1e21_V_per_m2": 3.54, "asymmetry": 0.0, "Vzz_axis": "along c"}, "Pt3": {"Vzz_1e21_V_per_m2": 20.2, "asymmetry": 0.02, "Vzz_axis": "at right angles to c"}, "Sn1": {"Vzz_1e21_V_per_m2": -1.58, "asymmetry": 0.0}, "Sn2": {"Vzz_1e21_V_per_m2": -6.07, "asymmetry": 0.17}}}, "structure": {"cell": {"a": 4.42, "c": 11.164}, "sites": [["Ca", "2g", 0, 0.5, 0.2551], ["Mg", "1a", 0, 0, 0], ["Pt", "1c", 0.5, 0.5, 0.5], ["Pt", "1d", 0, 0, 0.5], ["Pt", "2g", 0, 0.5, 0.8641], ["Sn", "1b", 0.5, 0.5, 0], ["Sn", "2g", 0, 0.5, 0.6314]], "relaxed_in": "r²SCAN", "starting_structure": "a calculated one from the Alexandria database"}, "ground_state": {"method": "r²SCAN", "program": "dft", "energy_above_hull_meV_per_atom": 74, "magnetic_order": "none"}, "notes_on_the_results": {"notes": ["At Pt1, a coarser mesh of k-points changes the gradient by 6%.", "By Löwdin's projections in the DFT code, Pt1's d orbitals hold 9.12 electrons, and dxy + dx²−y² − (dxz + dyz)/2 − dz² is −0.02, with z along the axis of Vzz; Pt2's d orbitals hold 9.12 electrons, and dxy + dx²−y² − (dxz + dyz)/2 − dz² is −0.02, with z along the axis of Vzz; Pt3's d orbitals hold 9.25 electrons, and dxy + dx²−y² − (dxz + dyz)/2 − dz² is −0.11, with z along the axis of Vzz. These counts move charge from anions to cations, so they compare only between sites with like neighbours, and to about 0.03 electron. A positive imbalance makes Vzz more positive, but uneven p orbitals, which aren't counted, often outweigh it.", "The gradient at Pt1, Pt2 and Pt3 is what is left of large parts that cancel.", "At Ca, Mg, Sn1 and Sn2, a coarser mesh of k-points may change the gradient by up to a quarter, or by 0.04 × 10²¹ V/m² where it is small.", "We haven't compared a gradient at Pt1, Pt2 and Pt3 with measurement, so the known error doesn't cover it."]}, "run_times": {"this_property": ["r²SCAN single point with electric field gradients (10 atoms, 1,690 k-points): 83 s on 4 vCPUs (Intel Xeon).", "r²SCAN single point with electric field gradients on a coarser k-mesh as a check (10 atoms, 800 k-points): 62 s on 4 vCPUs (Intel Xeon).", "r²SCAN single point (10 atoms, 384 k-points): 50 s on 4 vCPUs (Intel Xeon).", "Together these used 13 vCPU-minutes."]}}